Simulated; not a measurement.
{"formula": "Sn4As3", "space_group": "R-3m", "property": "relaxed structure and ground state", "method": {"name": "revPBE+D3", "program": "dft", "in_general": "The crystal is relaxed with density functional theory in a plane-wave PAW code, using revPBE+D3, with spin. That is revPBE, a GGA functional, with the D3(BJ) correction for dispersion forces. DFT starts from a learned potential's guess (PET-MAD or PET-OMat) where that lies near the starting structure, and from the starting structure too where the guess goes far. A few collinear magnetic orders are tried wherever a moment survives, and the relaxation keeps the starting symmetry unless such an order lowers it. All this is at 0 K, for perfectly ordered crystals, without zero-point energy, spin–orbit coupling or a Hubbard U."}, "values": {"volume_Å3_per_atom": 24.29, "density_g_per_cm3": 6.83, "formation_energy_eV_per_atom": -0.087, "band_gap_eV": 0.0, "magnetic_order": "none"}, "structure": {"cell": {"a": 4.066, "c": 35.62}, "sites": [["Sn", "6c", 0, 0, 0.1365], ["Sn", "6c", 0, 0, 0.2884], ["As", "3a", 0, 0, 0], ["As", "6c", 0, 0, 0.429]], "relaxed_in": "revPBE+D3", "starting_structure": "a calculated one from the Materials Project", "before_relaxation": {"space_group": "R-3m", "cell": {"a": 4.113, "c": 36.492}, "sites": [["Sn", "6c", 0, 0, 0.1352], ["Sn", "6c", 0, 0, 0.2891], ["As", "3a", 0, 0, 0], ["As", "6c", 0, 0, 0.43]]}}, "measured": ["Measured at an unlisted temperature: a = 4.083 Å and c = 36.002 Å (Philosophical Magazine, Serie 7 20, 913, 1935; COD 1010003). Cells that old were often given in kX units, and so may be 0.2% too short. The relaxed volume is 1.9% smaller. Only the cell is compared, since that entry's coordinates are uncertain."], "notes_on_the_results": {"notes": ["Relaxed Sn₄As₃: space group R-3m, 7 atoms in the primitive cell, 24.29 Å³ per atom, 6.83 g/cm³", "Neighbours: Sn1 has 3 As at 2.76 Å and 3 Sn at 3.18 Å. Sn2 has 6 As (3 at 2.84 and 3 at 2.96 Å) [SnAs₆ octahedron]. As1 has 6 Sn at 2.84 Å. As2 has 6 Sn (3 at 2.76 and 3 at 2.96 Å).", "Formation energy: −0.087 eV per atom, from white Sn (space group I4_1/amd; revPBE+D3 puts this form 96 meV per atom lower than grey Sn) and grey As (space group R-3m).", "Magnetism: no moments survive from a start with parallel spins.", "Band gap (revPBE+D3): none, so it is a metal. The density of states at the Fermi level, averaged over about 0.1 eV, is 0.27 per eV per atom."]}, "run_times": {"this_calculation": ["The learned potential PET-MAD, first guess at the structure, which DFT may not use (7 atoms): 8 s on 4 vCPUs (AMD EPYC).", "revPBE+D3 single point, 4 runs (7 atoms): from 5 s (196 k-points, light settings) to 28 s (675 k-points) on 4 vCPUs (Intel Xeon), summing to 62 s.", "revPBE+D3 relaxation (7 atoms, 256 k-points, 7 steps): 50 s on 4 vCPUs (Intel Xeon).", "revPBE+D3 relaxation (7 atoms, 675 k-points, 5 steps): 7 s on 16 vCPUs (AMD EPYC).", "revPBE+D3 single point with band energies (7 atoms, 338 k-points, bands at 140 k-points): 64 s on 4 vCPUs (Intel Xeon).", "s-dftd3, D3 dispersion energies at several volumes (7 atoms): 1 s on 4 vCPUs (AMD EPYC).", "Together these used 14 vCPU-minutes."]}}